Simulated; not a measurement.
{"formula": "Sr3SiH2", "space_group": "Cmcm", "property": "Bader charges", "method": {"name": "r²SCAN+rVV10, with Bader's analysis of the density", "program": "our DFT code", "known_error": "In our tests on over 100 crystals, our DFT code's and VASP's mean charges of an element differed by 0.01 e in the median, and by about 0.3 e at most, in perchlorates, where our DFT code's match a calculation with all the electrons."}, "notes": ["A Bader charge is not an oxidation state: in a salt it's usually smaller, and in an alloy it also counts how the atoms share the space.", "Our own script averages the atoms' charges, and gives any maximum of the density on a bond between two like atoms of a non-metal or metalloid to those atoms."], "caution": "The crystal's structure or ground state is in some doubt; see the notes after the results.", "values": {"mean_charges_e": {"Sr": 1.35, "Si": -2.5, "H": -0.77}, "mean_basin_volumes_Å3": {"Sr": 22.1, "Si": 59.3, "H": 12.0}}, "structure": {"cell": {"a": 9.322, "b": 12.358, "c": 5.197}, "sites": [["Sr", "4c", 0, 0.1109, 0.25], ["Sr", "8g", 0.1984, 0.3779, 0.25], ["Si", "4c", 0, 0.7098, 0.25], ["H", "8e", 0.1594, 0, 0]], "relaxed_in": "r²SCAN+rVV10", "starting_structure": "a calculated one from the Alexandria database"}, "ground_state": {"method": "r²SCAN+rVV10", "program": "our DFT code", "energy_above_hull_meV_per_atom": 55, "magnetic_order": "none"}, "notes_on_the_results": {"notes": ["The remaining notes are on the crystal's structure and ground state.", "At its size, the gap in r²SCAN+rVV10 is typically 20 to 40% too narrow, by our tests, and can be under half the real one."]}, "run_times": {"this_property": ["Our DFT code, r²SCAN+rVV10 single point with Bader charges (12 atoms, 120 k-points): 24 s on 4 vCPUs (Intel Xeon)."]}}